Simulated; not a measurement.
{"formula": "SrZnIn", "space_group": "P-6m2", "property": "Bader charges", "method": {"name": "r²SCAN, with Bader's analysis of the density", "program": "our DFT code", "known_error": "In our tests on over 100 crystals, our DFT code's and VASP's mean charges of an element differed by 0.01 e in the median, and by about 0.3 e at most, in perchlorates, where our DFT code's match a calculation with all the electrons."}, "notes": ["A Bader charge is not an oxidation state: in a salt it's usually smaller, and in an alloy it also counts how the atoms share the space.", "Our own script averages the atoms' charges, and gives any maximum of the density on a bond between two like atoms of a non-metal or metalloid to those atoms.", "Electrons between the atoms, as in an electride, count as an atom's unless the density has a maximum there."], "structure": {"cell": {"a": 4.823, "c": 4.081}, "sites": [["Sr", "1a", 0, 0, 0], ["Zn", "1d", "1/3", "2/3", 0.5], ["In", "1f", "2/3", "1/3", 0.5]], "relaxed_in": "r²SCAN", "starting_structure": "a calculated one from the Alexandria database"}, "values": {"mean_charges_e": {"Sr": 1.35, "Zn": -0.54, "In": -0.81}, "mean_basin_volumes_Å3": {"Sr": 20.6, "Zn": 26.7, "In": 34.9}}, "ground_state": {"method": "r²SCAN", "program": "our DFT code", "energy_above_hull_meV_per_atom": 20, "magnetic_order": "none"}, "notes_on_the_results": {"notes": ["The remaining notes are on the crystal's structure and ground state.", "Another structure of this formula, one from OQMD in space group Pnma, lies 16 meV per atom below the crystal."]}, "run_times": {"this_property": ["Our DFT code, r²SCAN single point with Bader charges (3 atoms, 3,136 k-points): 14 s on 4 vCPUs (AMD EPYC)."]}}